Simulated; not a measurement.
{"formula": "Sc4Ru3Si", "space_group": "P4/mmm", "property": "optical response and colour of a metal", "method": {"name": "r²SCAN", "program": "dft", "known_error": "In our tests on 21 metals, its reflectance near 633 nm missed the measured one by 4 percentage points in the median, but by 19 to 28 in copper, TiN and AuAl₂, and in an earlier test by 38 in VN."}, "notes": ["The spectrum is that of independent particles, without local fields or spin–orbit coupling. The free electrons' damping isn't calculated, but taken as 0.1 eV. The transitions between bands are smeared by 0.1 eV, and their lifetimes, which would smooth peaks and dips, are left out.", "A reflectance is a flat surface's at normal incidence, and the colour is that of its mirror reflection in daylight. They and ε are means over polarisations. The film is free-standing and has that mean ε, and the sunlight is AM1.5G. The sphere is far smaller than the wavelength, and a value for a range is a mean over photon energy. The dip is the lowest clear local minimum from 390 to 750 nm, and its place is only rough.", "The lowest plasmon is taken as the first energy at which ε₁ rises through zero with an ε₂ under 2, or under 5 if that zero is sharp. The strongest peak of energy loss can lie far higher. Over 8 eV ε₁ often grazes zero, so the plasmon can be many eV wide, and another zero could have counted. Its energy hasn't been tested against measurement."], "structure": {"cell": {"a": 3.261, "c": 12.489}, "sites": [["Sc", "2g", 0, 0, 0.1241], ["Sc", "2g", 0, 0, 0.37], ["Ru", "1c", 0.5, 0.5, 0], ["Ru", "2h", 0.5, 0.5, 0.2574], ["Si", "1d", 0.5, 0.5, 0.5]], "relaxed_in": "r²SCAN", "starting_structure": "a calculated one from the Alexandria database"}, "values": {"unscreened_plasma_energy_of_free_electrons_eV": 5.49, "least_unscreened_plasma_energy_over_polarisations_eV": 3.44, "polarisation_of_plasmon_and_onset": "across c", "lowest_plasmon_eV": 12.53, "interband_onset_eV": null, "reflectance_percent": {"450 nm": 44, "550 nm": 46, "633 nm": 51, "650 nm": 52}, "permittivity_at_633_nm": {"ε1": -0.39, "ε2": 16}, "dip_in_reflectance": {"wavelength_nm": 460, "reflectance_percent": 44}, "interband_ε2": {"0.5 eV": 36, "0.75 eV": 12, "1 eV": 9.1, "1.25 eV": 20, "1.5 eV": 33, "2 eV": 16, "3 eV": 15, "5 eV": 11}, "plasmonic_quality_−ε1/ε2_at_633_nm": 0.02, "colour_CIELAB": {"L*": 74, "a*": 2, "b*": 3, "C*": 4}, "sunlight_absorbed_by_an_opaque_piece_percent": 43, "daylight_through_a_10_nm_film_percent": 29, "width_of_hyperbolic_range_eV": 0.08, "absorption_of_a_small_sphere_in_water_um2_per_um3": {"400 to 700 nm": 14, "700 to 1350 nm": 5.9}, "mean_interband_ε2_from_800_to_2500_nm": 19}, "ground_state": {"method": "r²SCAN", "program": "dft", "energy_above_hull_meV_per_atom": 67, "magnetic_order": "none"}, "notes_on_the_results": {"notes": ["The free electrons' plasma energy is 5.49 eV (6.3 across c and 3.4 along c). The plasmon is given for light polarised across c, where the crystal conducts best. That polarisation's ε₁ first rises through zero at 2.00 eV, but with an ε₂ of 15 that is too damped to count as a plasmon. The lowest zero that is sharp, or has little loss, is the plasmon at 12.53 eV.", "Up to 8 eV, the mean ε₂ of the transitions between bands has local peaks of 34 at 1.5 eV and 19 at 4.0 eV. For light polarised across c, the ε₂ of the transitions between bands is already over 1 at 0.3 eV, the lowest energy that is looked at, so no onset is given. A clear window, in which it stays under 1 just above the plasmon, is looked for only where the plasmon lies under 5 eV.", "At 633 nm, depending on the polarisation, it reflects 50% across c and 53% along c, a contrast of 3 points.", "The absorption of a small sphere of it in water has no strong, clear peak between 0.5 and 5 eV, but rises to 46 μm² per μm³ by 5 eV. The sphere's plasmon needs ε₁ near −3.5 and a small ε₂.", "From 0.97 eV to 1.05 eV the crystal is hyperbolic: ε₁ is negative for one polarisation and positive for another, and in both larger in size than ε₂. The loss matters least at 1.01 eV, where ε is −17 + 12i across c and 16 + 12i along c. Its lower end is set by the positive ε₁, and just beyond it ε is 11 + 11i along c. Its upper end is set by the negative ε₁, and just beyond it ε is −12 + 13i across c."]}, "run_times": {"this_property": ["r²SCAN single point with independent-particle optics (8 atoms, 484 k-points, 242-point k-mesh for the optics, 124 bands, k·p interpolation between the k-points): 85 s on 4 vCPUs (AMD EPYC)."]}}